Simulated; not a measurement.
{"material": "amorphous SiO₂/largely crystalline HfO₂ with an oxide layer of 50% Li and 50% Mg", "family": "dipole layers between amorphous silica and largely crystalline hafnia", "design": {"dopant": "Li", "codopant": "Mg", "share": 50}, "added_cations_1e14_per_cm2": {"Li": 3.63, "Mg": 3.63}, "method": "Learned potentials made this structure. NEP89 quenched the two films, and PET-MAD relaxed them, and then, with every mass set to 25 u, melted the middle of the stack at 5000 K, held it at 3200 K for 4.5 ps, cooled it to 1400 K in 9 ps and then to 100 K, and relaxed it. r²SCAN at 500 eV (PAW, Γ point, dipole correction) then relaxed it for up to 12 steps, towards 0.12 eV/Å. Atoms tagged 0 stayed where the potentials put them, and those tagged 2 moved as one body. The undoped stacks' and crystalline oxides' values were calculated beforehand in the DFT code, with the same PAW files. A threshold shift is the vacuum step of a blank, which is the same stack with a layer of HfO₂, less this stack's.", "check_against_measurements": "This method missed its check: for six elements, differences between mean shifts were 0.32 V off, where 0.25 was allowed and predicting no change gives 0.44. That supports a large change's direction, and not its size. The other quantities are unchecked. No measured shift was compared for Li.", "limits": "There is no silicon channel, gate metal or fixed charge, and the layer was put at the interface by hand. The potentials have no explicit long-range electrostatics. PET-MAD's energies favour large dipoles more than r²SCAN's do, so it probably exaggerates differences between layers. The slab's free faces can set its gap. The melt's height is fixed by an assumed volume for each oxide, which the added thickness mostly repeats.", "note": "This is one small glass. Its step scatters from glass to glass by 0.6 to 1.2 V, depending on the layer, so only the mean of many is a prediction. A state's shares are as the DFT code divides it among the atoms, and another division would give other shares.", "zero_of_the_shifts": "The blank only adds HfO₂ to HfO₂, which should shift nothing, yet its vacuum step lies 0.26 ± 0.05 V from that of the stack with no layer, for an unknown cause. So the zero of these shifts is unsure by about that much, and those from the blank were mostly more negative than the measured ones.", "threshold_shift_of_all_cells_V": {"mean": -0.678, "standard_error": 0.085, "cells": 128, "mean_from_the_stack_with_no_layer": -0.414}, "r2SCAN": {"vacuum_step_hafnia_less_silica_eV": -1.473, "slab_gap_eV": 3.989, "highest_filled_state_shares": {"O": 0.94, "Si": 0.04, "Hf": 0.0, "Li": 0.0, "Mg": 0.02}, "lowest_empty_state_shares": {"O": 0.39, "Si": 0.0, "Hf": 0.61, "Li": 0.0, "Mg": 0.0}, "threshold_shift_V": 0.084, "largest_force_left_eV_per_angstrom": 0.116, "dopants": {"Li": {"effective_coordination_number": 3.64, "oxygen_bond_angstrom": 2.003, "share_of_its_oxygens_on_Si": 0.53, "share_of_its_oxygens_on_Hf": 0.8}, "Mg": {"effective_coordination_number": 4.13, "oxygen_bond_angstrom": 2.001, "share_of_its_oxygens_on_Si": 0.73, "share_of_its_oxygens_on_Hf": 0.47}}, "Si_O_Si_bridges": 41, "oxygens_on_one_Si": 14, "O_O_bonds": 0}, "structure_from_the_learned_potentials": {"cell_angstrom": [10.5, 10.5, 28.0], "elements": "O O O Si O O Si Si O O O O O O Si O O Si Si O O O Si O O Si Si Si Si O O O Si Si O O O O O O O O O Si O Si O O O O O O Si Si Si O Si O Si O Si O O Si O Si Si O O O O O O O Hf O O O Hf O O O Hf O O O O Hf Hf Hf O Hf Hf Hf O Hf Hf O Hf O Hf Hf O O O Hf Hf O O O O O Hf O O O Hf O O O Hf Hf O Hf O Hf Hf O O O O O O O O O Hf O O O O O O O Li O Li Mg Li O Mg Mg Li O O Mg O O", "tags": "00101011101100111000011000001111010101111000110011001100011111110000110021212221121112122211212111211121221221111212221222212111111222112222121211111111111111", "positions_angstrom": [[1.993, 1.491, 8.977], [4.124, 2.274, 7.58], [3.251, 9.61, 13.651], [9.264, 4.665, 6.056], [9.057, 9.22, 10.483], [5.684, 2.677, 5.549], [4.553, 9.552, 9.593], [1.933, 3.412, 13.041], [7.923, 1.017, 10.247], [8.797, 4.752, 7.61], [10.447, 7.268, 12.094], [0.71, 5.824, 9.927], [2.145, 7.383, 8.04], [10.11, 0.345, 8.732], [5.247, 4.132, 10.045], [9.826, 8.776, 14.719], [3.689, 3.727, 9.62], [0.971, 0.713, 7.97], [4.201, 2.12, 5.974], [4.209, 0.537, 5.612], [8.827, 8.846, 6.065], [1.931, 2.006, 12.215], [8.676, 10.373, 9.36], [0.707, 1.694, 6.687], [6.186, 9.282, 6.045], [2.077, 8.446, 6.808], [9.853, 7.606, 6.375], [4.667, 9.713, 6.433], [7.639, 1.859, 13.519], [4.769, 7.785, 12.318], [4.905, 5.52, 10.926], [6.473, 4.595, 9.045], [0.854, 7.152, 9.005], [8.525, 3.679, 11.508], [7.365, 2.613, 7.679], [7.146, 4.237, 12.005], [4.688, 10.034, 8.022], [3.186, 9.852, 10.3], [9.532, 4.938, 11.888], [0.938, 8.372, 10.052], [6.476, 1.359, 12.507], [10.065, 7.369, 8.002], [2.804, 2.816, 5.401], [7.881, 3.848, 8.597], [5.66, 10.41, 10.444], [9.292, 10.264, 15.119], [1.689, 9.894, 7.412], [1.978, 3.761, 7.678], [1.557, 4.845, 12.184], [7.071, 7.123, 11.28], [3.549, 8.567, 6.132], [7.71, 10.076, 8.069], [6.424, 1.224, 10.871], [0.385, 5.751, 11.513], [2.926, 2.761, 8.547], [8.186, 3.61, 5.383], [1.425, 3.113, 6.293], [5.028, 7.974, 9.715], [10.444, 8.788, 11.244], [7.221, 3.008, 14.54], [5.526, 7.125, 11.007], [5.731, 2.613, 10.44], [8.182, 0.452, 14.141], [4.099, 8.174, 13.746], [9.304, 6.249, 5.639], [7.235, 2.443, 6.057], [7.643, 9.903, 6.458], [7.726, 0.898, 5.766], [8.748, 3.467, 9.918], [3.317, 3.941, 13.681], [0.268, 4.088, 5.722], [0.856, 7.983, 5.824], [8.265, 4.822, 22.565], [9.321, 8.387, 19.0], [1.721, 3.069, 22.189], [7.046, 3.659, 17.288], [8.263, 1.323, 22.56], [0.25, 10.071, 20.804], [9.636, 8.32, 21.09], [4.072, 1.42, 18.91], [6.894, 8.56, 18.204], [0.248, 3.072, 20.802], [5.229, 7.977, 17.139], [9.49, 6.581, 16.955], [9.103, 4.87, 18.954], [2.973, 10.077, 20.606], [4.275, 7.922, 18.974], [1.722, 10.07, 22.191], [1.722, 6.569, 22.185], [6.973, 6.57, 22.193], [2.449, 3.585, 16.452], [2.548, 3.44, 18.565], [4.388, 8.322, 21.087], [2.697, 10.467, 18.127], [3.016, 8.322, 22.557], [8.194, 10.134, 18.501], [8.189, 6.81, 18.448], [8.254, 5.912, 14.426], [6.969, 3.07, 22.19], [1.548, 1.723, 18.149], [8.591, 2.932, 18.408], [6.95, 4.817, 15.65], [0.573, 1.321, 22.617], [3.532, 6.663, 16.862], [3.016, 4.82, 22.555], [9.636, 1.32, 21.09], [1.023, 2.142, 16.1], [5.825, 8.324, 22.617], [5.498, 3.069, 20.799], [6.71, 6.369, 17.023], [9.476, 1.222, 19.027], [0.086, 0.708, 14.818], [5.416, 2.36, 17.666], [2.974, 6.572, 20.601], [2.278, 0.414, 16.135], [5.5, 6.572, 20.803], [4.383, 1.32, 21.09], [0.575, 4.823, 22.615], [5.096, 4.864, 15.258], [8.224, 10.071, 20.606], [6.971, 10.07, 22.189], [9.634, 4.821, 21.09], [8.266, 8.32, 22.563], [3.044, 5.324, 15.367], [0.575, 8.318, 22.616], [2.498, 7.015, 18.574], [9.906, 6.823, 15.108], [8.825, 10.281, 16.631], [1.592, 5.178, 18.581], [9.957, 3.094, 16.946], [7.003, 1.347, 18.379], [8.222, 6.57, 20.607], [0.25, 6.57, 20.795], [5.824, 4.82, 22.614], [4.374, 9.797, 17.206], [1.063, 5.848, 15.255], [4.387, 4.82, 21.085], [5.822, 1.32, 22.616], [2.969, 3.066, 20.602], [3.015, 1.322, 22.565], [4.414, 4.063, 18.508], [8.22, 3.074, 20.605], [1.676, 8.738, 18.255], [5.502, 10.072, 20.797], [3.559, 5.569, 12.441], [4.928, 1.774, 15.898], [0.002, 4.997, 17.519], [7.827, 5.992, 12.518], [1.502, 9.784, 14.74], [5.069, 8.464, 15.048], [4.151, 0.027, 15.394], [0.139, 1.358, 12.924], [4.94, 3.058, 14.466], [0.846, 3.069, 14.196], [0.534, 9.997, 12.141], [2.518, 0.03, 11.89], [3.212, 6.834, 13.998], [8.933, 2.376, 12.489]]}, "structure_after_r2SCAN": {"cell_angstrom": [10.5, 10.5, 28.0], "elements": "O O O Si O O Si Si O O O O O O Si O O Si Si O O O Si O O Si Si Si Si O O O Si Si O O O O O O O O O Si O Si O O O O O O Si Si Si O Si O Si O Si O O Si O Si Si O O O O O O O Hf O O O Hf O O O Hf O O O O Hf Hf Hf O Hf Hf Hf O Hf Hf O Hf O Hf Hf O O O Hf Hf O O O O O Hf O O O Hf O O O Hf Hf O Hf O Hf Hf O O O O O O O O O Hf O O O O O O O Li O Li Mg Li O Mg Mg Li O O Mg O O", "tags": "00101011101100111000011000001111010101111000110011001100011111110000110021212221121112122211212111211121221221111212221222212111111222112222121211111111111111", "positions_angstrom": [[1.993, 1.491, 8.977], [4.124, 2.274, 7.58], [3.285, 9.514, 13.53], [9.264, 4.665, 6.056], [9.054, 9.194, 10.473], [5.684, 2.677, 5.549], [4.557, 9.486, 9.555], [1.96, 3.327, 12.89], [7.904, 0.981, 10.234], [8.797, 4.752, 7.61], [10.423, 7.194, 12.064], [0.695, 5.799, 9.877], [2.145, 7.383, 8.04], [10.11, 0.345, 8.732], [5.256, 4.087, 10.026], [9.859, 8.67, 14.57], [3.686, 3.714, 9.629], [0.971, 0.713, 7.97], [4.201, 2.12, 5.974], [4.209, 0.537, 5.612], [8.827, 8.846, 6.065], [1.952, 1.928, 12.058], [8.68, 10.353, 9.352], [0.707, 1.694, 6.687], [6.186, 9.282, 6.045], [2.077, 8.446, 6.808], [9.853, 7.606, 6.375], [4.667, 9.713, 6.433], [7.66, 1.754, 13.438], [4.904, 7.781, 12.207], [4.928, 5.49, 10.884], [6.478, 4.579, 9.044], [0.854, 7.152, 9.005], [8.532, 3.607, 11.463], [7.365, 2.613, 7.679], [7.139, 4.161, 11.931], [4.688, 10.034, 8.022], [3.173, 9.731, 10.242], [9.534, 4.865, 11.84], [0.935, 8.345, 10.065], [6.441, 1.323, 12.464], [10.065, 7.369, 8.002], [2.804, 2.816, 5.401], [7.881, 3.848, 8.597], [5.642, 10.338, 10.441], [9.312, 10.15, 14.963], [1.689, 9.894, 7.412], [1.978, 3.761, 7.678], [1.557, 4.764, 12.07], [7.143, 7.04, 11.077], [3.549, 8.567, 6.132], [7.71, 10.076, 8.069], [6.396, 1.166, 10.832], [0.372, 5.685, 11.453], [2.926, 2.761, 8.547], [8.186, 3.61, 5.383], [1.425, 3.113, 6.293], [5.051, 7.915, 9.605], [10.424, 8.734, 11.242], [7.302, 2.898, 14.479], [5.583, 7.078, 10.886], [5.706, 2.548, 10.378], [8.192, 0.311, 13.978], [4.152, 8.094, 13.604], [9.304, 6.249, 5.639], [7.235, 2.443, 6.057], [7.643, 9.903, 6.458], [7.726, 0.898, 5.766], [8.77, 3.417, 9.877], [3.355, 3.847, 13.505], [0.268, 4.088, 5.722], [0.856, 7.983, 5.824], [8.249, 4.721, 22.376], [9.32, 8.285, 18.81], [1.705, 2.968, 22.0], [7.034, 3.592, 17.164], [8.247, 1.221, 22.372], [0.233, 9.969, 20.615], [9.62, 8.218, 20.902], [4.077, 1.325, 18.727], [6.897, 8.468, 18.033], [0.231, 2.97, 20.613], [5.243, 7.878, 16.976], [9.496, 6.461, 16.756], [9.112, 4.769, 18.769], [2.956, 9.976, 20.417], [4.269, 7.828, 18.797], [1.706, 9.969, 22.003], [1.706, 6.467, 21.996], [6.956, 6.468, 22.004], [2.472, 3.497, 16.281], [2.55, 3.35, 18.384], [4.372, 8.221, 20.899], [2.723, 10.359, 17.946], [3.0, 8.221, 22.369], [8.184, 10.034, 18.324], [8.204, 6.712, 18.263], [8.246, 5.838, 14.285], [6.952, 2.968, 22.001], [1.565, 1.616, 17.976], [8.595, 2.834, 18.224], [6.972, 4.73, 15.509], [0.557, 1.22, 22.429], [3.557, 6.553, 16.679], [3.0, 4.718, 22.367], [9.619, 1.219, 20.901], [1.049, 2.039, 15.95], [5.808, 8.222, 22.429], [5.482, 2.968, 20.611], [6.71, 6.275, 16.869], [9.47, 1.118, 18.843], [0.089, 0.619, 14.692], [5.43, 2.286, 17.512], [2.958, 6.47, 20.413], [2.305, 0.324, 15.957], [5.484, 6.47, 20.614], [4.367, 1.218, 20.901], [0.559, 4.722, 22.426], [5.14, 4.778, 15.061], [8.207, 9.969, 20.418], [6.955, 9.969, 22.001], [9.618, 4.719, 20.902], [8.25, 8.219, 22.374], [3.079, 5.228, 15.185], [0.559, 8.216, 22.427], [2.51, 6.906, 18.378], [9.93, 6.715, 14.922], [8.818, 10.17, 16.462], [1.589, 5.076, 18.403], [9.968, 2.997, 16.77], [7.002, 1.243, 18.19], [8.206, 6.469, 20.418], [0.234, 6.468, 20.607], [5.808, 4.719, 22.426], [4.39, 9.703, 17.035], [1.107, 5.773, 15.057], [4.371, 4.719, 20.897], [5.806, 1.218, 22.427], [2.953, 2.964, 20.414], [2.998, 1.22, 22.377], [4.411, 3.998, 18.376], [8.204, 2.972, 20.417], [1.692, 8.621, 18.046], [5.486, 9.97, 20.608], [3.563, 5.494, 12.281], [4.95, 1.714, 15.741], [-0.002, 4.886, 17.344], [7.798, 5.936, 12.398], [1.523, 9.694, 14.586], [5.118, 8.352, 14.906], [4.184, -0.046, 15.239], [0.164, 1.305, 12.821], [4.987, 2.974, 14.275], [0.88, 2.974, 14.047], [0.543, 9.93, 12.127], [2.52, -0.043, 11.808], [3.275, 6.738, 13.798], [8.936, 2.293, 12.412]]}, "run_times": ["melt and quench of 2 cells with the learned potential PET-MAD, 64 runs (158 atoms): 2,810 to 4,881 s each on 4 vCPUs (AMD EPYC, Intel Xeon).", "r²SCAN relaxation, 128 runs (158 atoms): 86 to 916 s each on 16 vCPUs (AMD EPYC, Intel Xeon).", "HSE06 single point, 4 runs (158 atoms): 367 to 1,049 s each on 16 vCPUs (AMD EPYC, Intel Xeon)."]}